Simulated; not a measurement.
{"formula": "BiRhGeO6", "space_group": "P-31c", "property": "electric field gradients and quadrupole couplings", "method": {"name": "r²SCAN", "program": "dft", "known_error": "In our tests on 74 crystals, none a known magnet or with a U, 83 quadrupole couplings lay typically 10% from the measured ones, but small ones can be far off, and in four salts with nearly degenerate d orbitals Fe's Mössbauer splittings were mostly 1.6 to 3 times too large."}, "notes": ["The gradients are for atoms at rest. Vzz is the tensor's principal value of largest size. A coupling is the size of eQVzz/h, for the isotope's tabulated quadrupole moment Q (Stone, IAEA, INDC(NDS)-0833, 2021, and for Bi arXiv:2503.19488). The gradients are calculated with harder PAW data than usual, which can change the gradients at elements other than Bi by about a tenth.", "Spin–orbit coupling is left out, which can move the gradients at and beside Bi. In our tests it moved some heavy elements' by next to nothing, and Bi's in Bi₂Se₃ by over half.", "The gradients are those of the magnetic state, whose order, uneven filling of the orbitals or slight distortion can give a site a gradient or an asymmetry that the structure's symmetry forbids. Where it makes a site's atoms differ, the largest is given. An NQR line leaves out the hyperfine field of that order, which would split it.", "The remaining notes are on the crystal's structure and ground state.", "Without a U, r²SCAN can turn an insulating oxide or halide with moments into a metal.", "The magnetic orders were compared without spin–orbit coupling, which is strong on Rh, and can change which is lowest.", "r²SCAN can give a metal moments that are too large, or that the real one lacks, and can choose the wrong order."], "caution": "Some of these results are doubtful; see the notes after them.", "structure": {"cell": {"a": 5.073, "c": 9.789}, "sites": [["Bi", "2b", 0, 0, 0], ["Rh", "2c", "1/3", "2/3", 0.25], ["Ge", "2d", "2/3", "1/3", 0.25], ["O", "12i", 0.0088, 0.3766, 0.6415]], "relaxed_in": "r²SCAN", "starting_structure": "a calculated one from the Alexandria database"}, "values": {"sites": {"Bi": {"Vzz_1e21_V_per_m2": -13.2, "asymmetry": 0.0, "Vzz_axis": "along c", "isotope": "209Bi", "quadrupole_coupling_size_MHz": 134, "highest_NQR_line_MHz": 22.4}, "Rh": {"Vzz_1e21_V_per_m2": -14.1, "asymmetry": 0.0}, "Ge": {"Vzz_1e21_V_per_m2": 1.39, "asymmetry": 0.0, "isotope": "73Ge", "quadrupole_coupling_size_MHz": 6.59, "highest_NQR_line_MHz": 1.1}, "O": {"Vzz_1e21_V_per_m2": -8.67, "asymmetry": 0.4, "isotope": "17O", "quadrupole_coupling_size_MHz": 5.37, "highest_NQR_line_MHz": 1.56}}}, "ground_state": {"method": "r²SCAN", "program": "dft", "energy_above_hull_meV_per_atom": 73, "magnetic_order": "antiferromagnetic"}, "notes_on_the_results": {"notes": ["By Löwdin's projections, Bi's p orbital along the axis of Vzz holds 0.52 electrons, and the two across it 0.47 each on average. These counts move charge from anions to cations, so they compare only between sites with like neighbours, and to about 0.03 electron. In our tests an imbalance of under 0.2 electron followed the gradient poorly.", "At Rh, Ge and O, a coarser mesh of k-points may change the gradient by up to a quarter, or by 0.04 × 10²¹ V/m² where it is small.", "The remaining notes are on the crystal's structure and ground state.", "The Rh ions lie on a symmetry axis and, by a rough count from the net moment, may have their d level partly filled. Uniform strains that split it led to no clearly lower state, but no run started from a Jahn–Teller distortion that alternates from ion to ion. So r²SCAN could have missed a gap that needs such a distortion, or an order of the orbitals or charges."]}, "run_times": {"this_property": ["r²SCAN single point with electric field gradients, 2 runs (18 atoms, spin-polarised, 800 eV cutoff): 85 s (500 k-points) and 3.5 min (1,183 k-points) on 16 vCPUs (AMD EPYC).", "r²SCAN single point (18 atoms, 500 k-points, spin-polarised): 35 s on 16 vCPUs (AMD EPYC).", "Together these used 87 vCPU-minutes."]}}